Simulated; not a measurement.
{"formula": "YbFe2Si2", "space_group": "I4/mmm", "property": "Bader charges", "method": {"name": "r²SCAN, with Bader's analysis of the density", "program": "our DFT code", "known_error": "In our tests on over 100 crystals, our DFT code's and VASP's mean charges of an element differed by 0.01 e in the median, and by about 0.3 e at most, in perchlorates, where our DFT code's match a calculation with all the electrons."}, "notes": ["A Bader charge is not an oxidation state: in a salt it's usually smaller, and in an alloy it also counts how the atoms share the space.", "Our own script averages the atoms' charges, and gives any maximum of the density on a bond between two like atoms of a non-metal or metalloid to those atoms.", "Electrons between the atoms, as in an electride, count as an atom's unless the density has a maximum there.", "The values leave out spin–orbit coupling.", "The remaining notes are on the crystal's structure and ground state.", "r²SCAN binds trivalent Yb too weakly, by about 0.6 eV for each Yb atom beyond its usual error, and divalent YbCl₂ by 0.4, in our tests against measurement. It also puts Yb's filled 4f levels too high, which narrows the gap of a compound of divalent Yb or closes it.", "r²SCAN can give a metal moments that are too large, or that the real one lacks, and can choose the wrong order."], "caution": "The crystal's structure or ground state is in some doubt; see the notes after the results.", "values": {"mean_charges_e": {"Yb": 1.44, "Fe": 0.03, "Si": -0.75}, "mean_basin_volumes_Å3": {"Yb": 14.5, "Fe": 13.3, "Si": 17.7}}, "structure": {"cell": {"a": 3.824, "c": 10.453}, "sites": [["Yb", "2a", 0, 0, 0], ["Fe", "4d", 0, 0.5, 0.25], ["Si", "4e", 0, 0, 0.3861]], "relaxed_in": "r²SCAN", "starting_structure": "a calculated one from the Materials Project"}, "ground_state": {"method": "r²SCAN", "program": "our DFT code", "energy_above_hull_meV_per_atom": 0, "magnetic_order": "ferromagnetic"}, "notes_on_the_results": {"notes": ["The remaining notes are on the crystal's structure and ground state.", "Spin–orbit coupling takes the ground state's density of states at the Fermi level from 0.87 to 1.45 per eV per atom. So large a change may come from a sharp peak, and is then unreliable."]}, "run_times": {"this_property": ["Our DFT code, r²SCAN single point with Bader charges (5 atoms, 1,125 k-points, spin-polarised): 97 s on 4 vCPUs (AMD EPYC)."]}}